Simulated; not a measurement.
{"formula": "SnHSe2", "space_group": "Pm", "property": "refractive index and optical absorption", "method": {"name": "r²SCAN+rVV10 by independent particles, moved to HSE06's gap, without excitons, local fields, phonons or spin–orbit coupling", "program": "dft", "known_error": "In our tests on 54 crystals with direct gaps over 1.2 eV, it missed the refractive index measured below the gap by 3% on average, while Abbe numbers were about a quarter too high, and absorption near the edge was often only half the measured."}, "notes": ["Local fields would lower the index and the absorption most for light polarised perpendicular to its layers. In our tests on four layered semiconductors, that index less the one within the layers was 0.2 to 0.6 too high, so a large birefringence may be half the real one, and a small one many times too small or of the wrong sign.", "Coordinates of k are in the reciprocal axes of the conventional cell."], "caution": "Some of these results are doubtful; see the notes after them.", "values": {"refractive_index_at_long_wavelengths": 2.93, "electronic_permittivity": 8.59, "refractive_index_at_589_nm": 2.78, "refractive_index_at_589_nm_by_polarisation": {"along b": 2.66, "at 15° from c": 2.69, "at 13° from a": 3.02}, "birefringence_at_long_wavelengths": 0.373, "birefringence_at_589_nm": 0.355, "abbe_number": null, "onset_of_direct_absorption_at_1_per_μm_eV": 0.94, "onset_above_band_gap_eV": 0.51, "onset_of_direct_absorption_at_10_per_μm_eV": 1.95, "direct_absorption_at_589_nm_per_μm": 9.4, "efficiency_of_an_ideal_solar_cell_0.5_μm_thick_by_direct_absorption_percent": 7.8}, "structure": {"cell": {"a": 6.721, "b": 4.143, "c": 7.149, "beta": 91.8}, "sites": [["Sn", "1a", 0, 0, 0], ["Sn", "1b", 0.4281, 0.5, 0.8228], ["H", "2c", 0.6122, 0.2456, 0.268], ["Se", "1a", 0.2636, 0, 0.6499], ["Se", "1a", 0.7507, 0, 0.3522], ["Se", "1b", 0.3019, 0.5, 0.1495], ["Se", "1b", 0.7944, 0.5, 0.779]], "relaxed_in": "r²SCAN+rVV10", "starting_structure": "a calculated one from the Alexandria database"}, "ground_state": {"method": "r²SCAN+rVV10", "program": "dft", "energy_above_hull_meV_per_atom": 130, "magnetic_order": "none"}, "notes_on_the_results": {"notes": ["Every transition is moved up by 0.39 eV, which makes the least direct gap 0.89 eV, as in HSE06. The band gap in HSE06 is 0.43 eV, and without phonons nothing is absorbed between the two.", "The transition across r²SCAN+rVV10's least direct gap, at the zone-boundary point k = (0, 0, 0.5), is weak: its Kane energy 2|p|²/m is 0.42 eV, as a mean over polarisations. The first transition at that point whose mean Kane energy is 1 eV or more lies 1.77 eV higher.", "Some polarisation reaches 1 per μm at 0.89 eV, and at 1.11 eV all of them do, a spread of 0.22 eV. The first polarisation lies at 9° from a and the last along b, 90° apart.", "Up to 8 eV, the mean ε₂, smoothed by 0.1 eV, has peaks of 2.1 at 1.2 eV, 3.0 at 2.0 eV, 8.8 at 3.4 eV and 14 at 4.4 eV.", "Light of 589 nm lies above the direct gap, so the index there is the real part of a complex one, which we haven't tested and which can change fast with the wavelength. The mean index rises by 0.0797 from 656 to 486 nm, for an Abbe number of 22.4, which doesn't count, since the crystal absorbs at or near those wavelengths.", "Sunlight (AM1.5G) offers 66.8 mA/cm² above the band gap of 0.43 eV, of which a film 500 nm thick on a mirror, with no reflection at its front, absorbs 49.7 by direct transitions. With only the radiative loss of a perfect absorber with that gap, a film's efficiency would be 7.8%. With so indirect a gap a real film also absorbs with a phonon's help, as silicon does, and could be far more efficient.", "The onsets share the error of HSE06's gap. In our tests on 27 semiconductors to which it gave under 1 eV, HSE06 missed the measured gap by 0.2 eV on average.", "The remaining notes are on the crystal's structure and ground state.", "The crystal's relaxation moved far from the starting structure.", "In r²SCAN+rVV10, a gap as narrow as this crystal's is often half the real one, or less."]}, "run_times": {"this_property": ["HSE06 single point with band energies, 2 runs (8 atoms, 105 k-points): 34 s (bands at 7 k-points) and 73 s (bands at 5 k-points) on 16 vCPUs (Intel Xeon).", "r²SCAN+rVV10 single point with independent-particle optics (8 atoms, 288 k-points, 72-point k-mesh for the optics, 84 bands, k·p interpolation between the k-points): 22 s on 16 vCPUs (Intel Xeon).", "r²SCAN+rVV10 single point with independent-particle optics (8 atoms, 288 k-points, 1 k-point for the optics, 13 empty bands): 24 s on 16 vCPUs (Intel Xeon).", "Together these used 41 vCPU-minutes."]}}